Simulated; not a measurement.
{"formula": "Pr(ClO3)3·2H2O", "space_group": "P2_12_12_1", "property": "electric field gradients and quadrupole couplings", "method": {"name": "r²SCAN+rVV10", "program": "our DFT code", "known_error": "In our tests on 74 crystals, 83 quadrupole couplings of various elements lay typically 10% from the measured ones, and within 25% four times in five, though small ones can be far off."}, "notes": ["The gradients are for atoms at rest. Vzz is the tensor's principal value of largest size. A coupling is the size of eQVzz/h, for the isotope's tabulated quadrupole moment Q (Stone, IAEA, INDC(NDS)-0833, 2021). A site's number counts its element's sites in the structure's order.", "Our tests had no ²H. Where water or a CH₃, NH₃ or NH₄ group turns, a measured coupling is an average, and can be far smaller.", "Any hyperfine field from the 4f moments of Pr is left out.", "The remaining notes are on the crystal's structure and ground state.", "Pr is calculated as trivalent, with its 4f electrons held in the core, so their moment and levels are left out. Its PAW file is pslibrary's, regenerated with an added f projector that was set by agreement with VASP.", "Pr's filled 4f level can really lie above the anions' bands, and narrow the gap greatly.", "The gap in r²SCAN+rVV10 is usually too narrow, unless a real 4f level lies inside it."], "structure": {"cell": {"a": 5.771, "b": 12.261, "c": 12.909}, "sites": [["Pr", "4a", 0.2433, 0.0032, 0.2376], ["H", "4a", 0.0617, 0.1278, 0.5508], ["H", "4a", 0.0607, 0.8826, 0.4412], ["H", "4a", 0.1898, 0.0767, 0.9668], ["H", "4a", 0.2114, 0.81, 0.0762], ["Cl", "4a", 0.2194, 0.6961, 0.7672], ["Cl", "4a", 0.2392, 0.6305, 0.3973], ["Cl", "4a", 0.2574, 0.5772, 0.0955], ["O", "4a", 0.0047, 0.3975, 0.6345], ["O", "4a", 0.0193, 0.5643, 0.4128], ["O", "4a", 0.0467, 0.3547, 0.2657], ["O", "4a", 0.0632, 0.6217, 0.7084], ["O", "4a", 0.0809, 0.4556, 0.8757], ["O", "4a", 0.0983, 0.5982, 0.1857], ["O", "4a", 0.2039, 0.1236, 0.5914], ["O", "4a", 0.2028, 0.6626, 0.0179], ["O", "4a", 0.1856, 0.9293, 0.4164], ["O", "4a", 0.2034, 0.32, 0.9974], ["O", "4a", 0.2377, 0.7952, 0.7018]], "relaxed_in": "r²SCAN+rVV10", "starting_structure": "a calculated one from the Materials Project"}, "values": {"sites": {"Pr": {"Vzz_1e21_V_per_m2": null}, "H1": {"Vzz_1e21_V_per_m2": 3.64, "asymmetry": 0.13, "isotope": "2H", "quadrupole_coupling_size_MHz": 0.252, "highest_NQR_line_MHz": 0.197}, "H2": {"Vzz_1e21_V_per_m2": 3.71, "asymmetry": 0.13, "isotope": "2H", "quadrupole_coupling_size_MHz": 0.256, "highest_NQR_line_MHz": 0.201}, "H3": {"Vzz_1e21_V_per_m2": 3.84, "asymmetry": 0.14, "isotope": "2H", "quadrupole_coupling_size_MHz": 0.265, "highest_NQR_line_MHz": 0.208}, "H4": {"Vzz_1e21_V_per_m2": 3.92, "asymmetry": 0.11, "isotope": "2H", "quadrupole_coupling_size_MHz": 0.271, "highest_NQR_line_MHz": 0.211}, "Cl1": {"Vzz_1e21_V_per_m2": -28.8, "asymmetry": 0.07, "Vzz_axis": "at 66° to its shortest bond (to O)", "isotope": "35Cl", "quadrupole_coupling_size_MHz": 56.9, "highest_NQR_line_MHz": 28.5}, "Cl2": {"Vzz_1e21_V_per_m2": -28.8, "asymmetry": 0.06, "Vzz_axis": "at 64° to its shortest bond (to O)", "isotope": "35Cl", "quadrupole_coupling_size_MHz": 56.9, "highest_NQR_line_MHz": 28.5}, "Cl3": {"Vzz_1e21_V_per_m2": -28.9, "asymmetry": 0.05, "Vzz_axis": "at 65° to its shortest bond (to O)", "isotope": "35Cl", "quadrupole_coupling_size_MHz": 57.2, "highest_NQR_line_MHz": 28.6}, "O1": {"Vzz_1e21_V_per_m2": 19.2, "asymmetry": 0.11, "isotope": "17O", "quadrupole_coupling_size_MHz": 11.9, "highest_NQR_line_MHz": 3.55}, "O2": {"Vzz_1e21_V_per_m2": 19.2, "asymmetry": 0.16, "isotope": "17O", "quadrupole_coupling_size_MHz": 11.9, "highest_NQR_line_MHz": 3.54}, "O3": {"Vzz_1e21_V_per_m2": 18.9, "asymmetry": 0.12, "isotope": "17O", "quadrupole_coupling_size_MHz": 11.7, "highest_NQR_line_MHz": 3.5}, "O4": {"Vzz_1e21_V_per_m2": 18.8, "asymmetry": 0.05, "isotope": "17O", "quadrupole_coupling_size_MHz": 11.6, "highest_NQR_line_MHz": 3.49}, "O5": {"Vzz_1e21_V_per_m2": 19.1, "asymmetry": 0.01, "isotope": "17O", "quadrupole_coupling_size_MHz": 11.8, "highest_NQR_line_MHz": 3.55}, "O6": {"Vzz_1e21_V_per_m2": 18.8, "asymmetry": 0.04, "isotope": "17O", "quadrupole_coupling_size_MHz": 11.7, "highest_NQR_line_MHz": 3.5}, "O7": {"Vzz_1e21_V_per_m2": -14.5, "asymmetry": 0.69, "isotope": "17O", "quadrupole_coupling_size_MHz": 8.97, "highest_NQR_line_MHz": 2.5}, "O8": {"Vzz_1e21_V_per_m2": 18.8, "asymmetry": 0.1, "isotope": "17O", "quadrupole_coupling_size_MHz": 11.6, "highest_NQR_line_MHz": 3.48}, "O9": {"Vzz_1e21_V_per_m2": -15.3, "asymmetry": 0.67, "isotope": "17O", "quadrupole_coupling_size_MHz": 9.45, "highest_NQR_line_MHz": 2.64}, "O10": {"Vzz_1e21_V_per_m2": 18.5, "asymmetry": 0.19, "isotope": "17O", "quadrupole_coupling_size_MHz": 11.5, "highest_NQR_line_MHz": 3.42}, "O11": {"Vzz_1e21_V_per_m2": 18.9, "asymmetry": 0.07, "isotope": "17O", "quadrupole_coupling_size_MHz": 11.7, "highest_NQR_line_MHz": 3.5}}}, "ground_state": {"method": "r²SCAN+rVV10", "program": "our DFT code", "energy_above_hull_meV_per_atom": 76, "magnetic_order_without_4f_moments": "none"}, "notes_on_the_results": {"notes": ["In 10²¹ V/m², Vzz comes out as −3.34 (asymmetry 0.42) at Pr. That isn't given as a value, since the 4f electrons are frozen as a round shell, which leaves out their own gradient.", "By Löwdin's projections, Cl1's p orbital along the axis of Vzz holds 1.47 electrons, and the two across it 0.95 each on average; Cl2's p orbital along the axis of Vzz holds 1.47 electrons, and the two across it 0.96 each on average; Cl3's p orbital along the axis of Vzz holds 1.47 electrons, and the two across it 0.96 each on average. These counts move charge from anions to cations, so they compare only between sites with like neighbours, and to about 0.03 electron. In our tests such counts followed large changes of a gradient, but not always those of about 10%."]}, "run_times": {"this_property": ["Our DFT code, r²SCAN+rVV10 single point with electric field gradients (76 atoms, 63 k-points): 51 s on 16 vCPUs (AMD EPYC).", "Our DFT code, r²SCAN+rVV10 single point (76 atoms, 63 k-points): 97 s on 16 vCPUs (AMD EPYC).", "Together these used 39 vCPU-minutes."]}}